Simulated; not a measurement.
{"formula": "CrMnFe", "space_group": "P-3m1", "property": "plasma frequency and Fermi velocity", "method": {"name": "r²SCAN", "program": "The DFT code and BoltzTraP2 26.3.1", "known_error": "In our tests on 28 metals, its plasma frequencies missed the measured ones by 13% in the median and were mostly too high, most of all in the magnets Fe and FeSn, at 1.7 and 2.6 times the measured."}, "notes": ["BoltzTraP2 interpolated the bands from 362 irreducible k-points. The sums over the Fermi surface are at 300 K, without spin–orbit coupling. The plasma frequency is Drude's, unscreened. All electrons are taken to have one mean free path λ, which isn't calculated. Correlations that make electrons heavier are left out.", "These are the figures of the magnetic order that is given, and can change much with that order.", "The remaining notes are on the crystal's structure and ground state.", "r²SCAN puts the magnetic metals Cr, Fe and Co too low in energy beside many of their compounds, so one that has been made can seem unstable, most of all where that element is among its competing phases.", "r²SCAN can give a metal moments that are too large, or that the real one lacks, and can choose the wrong order.", "r²SCAN's large moments on Mn made several metals' volumes over 5% too large in our tests."], "values": {"plasma_frequency_eV": 2.56, "rms_fermi_velocity_1e5_m_per_s": 1.79, "resistivity_times_mean_free_path_1e-16_ohm_m2": 15.7, "lowest_plasma_frequency_eV": 2.46, "highest_plasma_frequency_eV": 2.76, "resistivity_times_mean_free_path_along_best_axis_1e-16_ohm_m2": 14.2, "resistivity_times_mean_free_path_along_worst_axis_1e-16_ohm_m2": 16.6}, "structure": {"cell": {"a": 4.085, "c": 5.233}, "sites": [["Cr", "2d", "1/3", "2/3", 0.0854], ["Mn", "2c", 0, 0, 0.2476], ["Fe", "2d", "1/3", "2/3", 0.5698]], "relaxed_in": "r²SCAN", "starting_structure": "a calculated one from the Alexandria database"}, "ground_state": {"method": "r²SCAN", "program": "dft", "energy_above_hull_meV_per_atom": 104, "magnetic_order": "antiferromagnetic"}, "notes_on_the_results": {"notes": ["The plasma frequency is 2.46 eV in the ab plane and 2.76 along c, with a root mean square of 2.56. On their own k-mesh, these sums have 0.99 states per eV and atom at the Fermi level.", "The resistivity times λ is 16.6 × 10⁻¹⁶ Ω m² in the ab plane and 14.2 along c, with a harmonic mean of 15.7."]}, "run_times": {"this_property": ["r²SCAN single point with band energies, 5 runs (12 atoms, 576 k-points, spin-polarised): from 19 s (bands at 69 k-points) to 82 s (bands at 320 k-points) on 16 vCPUs, summing to 3.8 min.", "BoltzTraP2, band interpolation and Boltzmann transport, 3 runs (12 atoms, 14 bands): from 5 s (69 irreducible k-points) to 6 s (362 irreducible k-points) on 4 vCPUs (Intel Xeon), summing to 17 s.", "Together these used 61 vCPU-minutes."]}}